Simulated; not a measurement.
{"formula": "CsTl2Sb2Cl9", "space_group": "P-3m1", "property": "spin–orbit splittings at the band edges", "method": {"name": "r²SCAN with spin–orbit coupling", "program": "dft", "known_error": "In our tests on 11 semiconductors with no atom heavier than tellurium, r²SCAN's split-off energies were typically 5% under the measured ones (in Carrier and Wei, arXiv:cond-mat/0403409), while its gaps are usually too narrow, and its spin splittings have had only one test against measurement (Sakano et al., arXiv:1205.3005)."}, "notes": ["The bands, and so the gap, were made self-consistent with spin–orbit coupling, with no atom moved.", "The crystal has an inversion, which with time reversal keeps every level twofold, so no band's spins are split.", "The remaining notes are on the crystal's structure and ground state.", "Without spin–orbit coupling, the gap in r²SCAN+rVV10 of a halide of Tl or Pb is typically about 10% too narrow.", "With spin–orbit coupling a gap in r²SCAN+rVV10 is usually too narrow, so it needn't be nearer the real one than the gap without."], "values": {"r²SCAN_gap_without_the_coupling_eV": 2.24, "r²SCAN_gap_with_the_coupling_eV": 1.98, "valence_top_at": "Γ", "conduction_bottom_at": "A", "valence_spin_splitting_meV": 0, "valence_spin_splitting_coefficient_α_eV_Å": 0, "conduction_spin_splitting_meV": 0, "conduction_spin_splitting_coefficient_α_eV_Å": 0}, "structure": {"cell": {"a": 7.362, "c": 9.059}, "sites": [["Cs", "1a", 0, 0, 0], ["Tl", "2d", "1/3", "2/3", 0.357], ["Sb", "2d", "1/3", "2/3", 0.8074], ["Cl", "3e", 0.5, 0, 0], ["Cl", "6i", 0.1701, 0.8299, 0.6518]], "relaxed_in": "r²SCAN+rVV10", "starting_structure": "a calculated one, made by putting other elements into a structure from the Materials Project or the Crystallography Open Database and relaxing it with the learned potential PET-OMat"}, "ground_state": {"method": "r²SCAN+rVV10", "program": "dft", "energy_above_hull_meV_per_atom": 24, "magnetic_order": "none"}, "notes_on_the_results": {"notes": ["Without the coupling, neither edge is a threefold level that lies clear of the other bands, so no split-off energy is given."]}, "run_times": {"this_property": ["r²SCAN single point, 2 runs (14 atoms): 12 s (18 k-points) and 14 s (100 k-points) on 4 vCPUs (Intel Xeon).", "r²SCAN single point with band energies, 2 runs (14 atoms, 18 k-points): 12 s (bands at 15 k-points) and 13 s (bands at 24 k-points) on 4 vCPUs (Intel Xeon).", "r²SCAN+SOC single point with band energies (14 atoms, 18 k-points, with a search for the band edges over many further k-points): 7 s on 16 vCPUs (Intel Xeon).", "Together these used 5.3 vCPU-minutes."]}}